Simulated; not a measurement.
{"formula": "Ba2AuSi", "space_group": "R3m", "property": "one free layer's structure and bands, and the energy to peel it off the crystal", "method": {"name": "r²SCAN+rVV10", "program": "dft", "known_error": "Layers with moments or a Hubbard U are all but untested against measurement, and in our tests of r²SCAN+rVV10 on others its exfoliation energies lay within the wide scatter of measurements for three crystals and 35% under the one measurement for a fourth, and of gapless layers only graphene has been compared, whose work function it put 0.3 eV too low."}, "notes": ["The layer's values leave out spin–orbit coupling.", "r²SCAN can give a metal moments that the real one lacks, so the layer's may be false, and so may the bands that it has with them.", "The layer was relaxed with about 14 Å of vacuum between its images, keeping its symmetry, and wasn't tested for distortions or unstable vibrations. Its cell is converged to about 0.3% by its stress, with any steps made between relaxations in fixed cells.", "The space group and the ground state are the bulk crystal's, as are the sizes of the errors in the later notes, though their warnings about the method hold for the layer too."], "caution": "Some of these results are doubtful; see the notes after them.", "values": {"exfoliation_energy_meV_per_Å2": 38.5, "exfoliation_energy_meV_per_atom": 169, "layer_band_gap_eV": 0.0, "layer_states_at_fermi_level_per_eV_per_atom": 0.72, "layer_work_function_eV": 2.97, "layer_magnetic_order": "ferromagnetic", "layer_net_moment_μB_per_formula_unit": 1.04, "layer_thickness_between_outermost_nuclei_Å": 4.18, "layer_strain_when_freed_percent": 0.9, "layer_spacing_in_the_crystal_Å": 8.81, "shortest_contact_between_layers_Å": 5.19}, "structure": {"free_layer": {"layer_group_in_its_standard_setting": "p-6m2", "cell": {"a": 4.536, "b": 4.536, "gamma": 120.0}, "columns": ["element", "x", "y", "height_Å"], "atoms": [["Ba", 0.0, 0.0, -2.092], ["Ba", 0.0, 0.0, 2.092], ["Au", 0.3333, 0.6667, 0.0], ["Si", 0.6667, 0.3333, 0.0]], "relaxed_in": "r²SCAN+rVV10"}, "bulk_crystal": {"cell": {"a": 4.496, "c": 26.444}, "sites": [["Ba", "3a", 0, 0, 0], ["Ba", "3a", 0, 0, 0.1635], ["Au", "3a", 0, 0, 0.4151], ["Si", "3a", 0, 0, 0.7487]], "relaxed_in": "r²SCAN+rVV10", "starting_structure": "a calculated one from the Alexandria database"}}, "ground_state": {"method": "r²SCAN+rVV10", "program": "dft", "energy_above_hull_meV_per_atom": 94, "magnetic_order": "none"}, "notes_on_the_results": {"notes": ["Those differ slightly, which adds to the error of any difference between the runs, and can by itself fail a check.", "Unlike the crystal, the free layer has moments, from a start with parallel spins, which alone was tried.", "The shortest contact between the crystal's layers is Ba–Ba, which may be partly a chemical bond, unlike those in the van der Waals crystals of our tests."]}, "run_times": {"this_property": ["r²SCAN+rVV10 single point (4 atoms, 1,352 k-points): 71 s on 4 vCPUs (Intel Xeon).", "r²SCAN+rVV10 single point (4 atoms, 1,352 k-points): 39 s on 16 vCPUs (Intel Xeon).", "r²SCAN+rVV10 single point, 4 runs (4 atoms, cell with vacuum): from 19 s (169 k-points) to 1.7 min (169 k-points, spin-polarised) on 4 vCPUs, summing to 4.3 min.", "r²SCAN+rVV10 relaxation in a fixed cell, 3 runs (4 atoms, 169 k-points, spin-polarised, cell with vacuum, 3 steps): 27 to 59 s each on 16 vCPUs, summing to 2.1 min.", "r²SCAN+rVV10 single point with band energies (4 atoms, 144 k-points, bands at 90 k-points, spin-polarised, cell with vacuum): 35 s on 16 vCPUs (AMD EPYC).", "Together these used 76 vCPU-minutes."]}}